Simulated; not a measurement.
{"formula": "Cs2Na2CeS4", "space_group": "C2/m", "property": "effective masses", "method": {"name": "r²SCAN+rVV10 without spin–orbit coupling or phonons, as the bare bands' conductivity masses, averaged over each edge's carriers at 300 K", "program": "The DFT code and BoltzTraP2 26.3.1"}, "notes": ["A carrier's mass is the harmonic mean over directions.", "The distance to the next band is the least at one k-point, among the states within 0.1 eV of the edge.", "A density-of-states mass gives the effective density of states at 300 K, and can lie under the conductivity mass where a band isn't parabolic.", "Values are capped at 50 mₑ. A heavier mass is only rough, and the interpolation's noise can make it far too light.", "Coordinates of k are in the reciprocal axes of the conventional cell.", "The remaining notes are on the crystal's structure and ground state.", "r²SCAN leaves the 4f electron of trivalent Ce at the Fermi level, which can make an insulator a metal. A partly filled 4f shell has several states in r²SCAN, and a calculation can end in one that is up to 0.1 eV per atom above the lowest.", "The gap in r²SCAN+rVV10 is typically 20 to 30% too narrow, by our tests."], "caution": "Some of these results are doubtful; see the notes after them.", "values": {"electron_mass_mₑ": "over 50", "electron_masses_by_direction_mₑ": {"along b": 25, "at 3° from c": "over 50", "at 3° from the normal to the bc plane": "over 50"}, "electron_density_of_states_mass_mₑ": 31, "effective_density_of_conduction_states_at_300_K_per_cm3": 4.3e+21, "conduction_bottom_at": "Γ", "distance_to_the_next_conduction_band_eV": 0.01, "hole_mass_mₑ": 2.4, "hole_masses_by_direction_mₑ": {"at 4° from a": 1.8, "along b": 2.1, "at 4° from the normal to the ab plane": 4.6}, "hole_density_of_states_mass_mₑ": 2.3, "effective_density_of_valence_states_at_300_K_per_cm3": 8.8e+19, "valence_top_at": "zone-boundary point k = (1, 0, −0.5)", "distance_to_the_next_valence_band_eV": 0.1}, "structure": {"cell": {"a": 15.926, "b": 4.331, "c": 7.988, "beta": 109.97}, "sites": [["Cs", "4i", 0.1368, 0, 0.5588], ["Na", "4i", 0.3207, 0, 0.0261], ["Ce", "2a", 0, 0, 0], ["S", "4i", 0.1823, 0, 0.1637], ["S", "4i", 0.4929, 0, 0.2205]], "relaxed_in": "r²SCAN+rVV10", "starting_structure": "a calculated one from the Alexandria database"}, "ground_state": {"method": "r²SCAN+rVV10", "program": "dft", "energy_above_hull_meV_per_atom": 35, "magnetic_order": "none"}, "notes_on_the_results": {"notes": ["The conduction band comes within 0.02 eV of its bottom at the zone-boundary point k = (1, 0, −0.5) too.", "Electrons, whose edge lies at Γ: 25.3 mₑ along b, 520 at 3° from c and 1900 at 3° from the normal to the bc plane, with a harmonic mean of 71. Their band comes within 0.02 eV of that edge at the zone-boundary point k = (1, 0, −0.5), where the gap counts as direct. Their density-of-states mass, with all bands and valleys, is 30.9 mₑ. At the edge's own wavevector, the next band lies 0.12 eV higher. Among the states within 0.1 eV of the edge, that vertical distance falls to about 0.01 eV.", "HSE06 puts the conduction bottom at zone-boundary point k = (0.5, 0.5, 0), so the electrons' masses may differ from these.", "With spin–orbit coupling the conduction bottom is at the zone-boundary point k = (0.5, 0.5, 0), so the electrons' masses may differ from these.", "The conduction band may be cerium's 4f, which r²SCAN misplaces.", "The remaining notes are on the crystal's structure and ground state.", "Its Ce comes out tetravalent, with no moment, which is doubtful in a compound without N, O, F or Cl: in our tests Ce was trivalent in all 30 such compounds that had a gap and a measured structure, though most of their formulas ask for that. So the real crystal, if it exists, may have moments on Ce, and then a narrower gap or none, whatever the method's usual error."], "on_the_method": {"known_error": "We have no test on bands as narrow as its electrons', whose masses depend strongly on the functional, and whose real carriers often hop as small polarons."}}, "run_times": {"this_property": ["r²SCAN+rVV10 single point with band energies, 5 runs (9 atoms, 36 k-points): from 3 s (bands at 64 k-points) to 11 s (bands at 320 k-points) on 16 vCPUs, summing to 40 s.", "BoltzTraP2, band interpolation and Boltzmann transport (9 atoms, 12 bands, 398 irreducible k-points): 8 s on 4 vCPUs (Intel Xeon).", "Together these used 11 vCPU-minutes."]}}